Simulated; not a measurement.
{"kind": "the pinning of a ferroelectric domain wall by a point defect", "material": "Hf₀.₅Zr₀.₅O₂ (ordered, in planes that alternate along c)", "phase": "the polar orthorhombic phase (Pca2₁), with its long axis a, its polar and spacer layers of oxygen stacked along b, and its polar axis c. Its non-polar parent is taken as the cubic fluorite", "condition": "on its own relaxed lattice", "wall": "180° wall on (100), with the tetragonal pattern reversed and the polar layers in register", "domains": "B is A under the operation (a,b,−c) about a cation's site of the cubic fluorite. The tetragonal pattern is the oxygen columns' alternating shift along a.", "route": "As the wall moves, the threefold oxygens pass through the cations' plane, into the next tetrahedron along c.", "defect": "Sr in place of Hf paired with a vacancy of O, neutral", "site": "at (0, 0, 0) and (0.25, −0.25, 0.25) of the non-polar parent's cell. The oxygen's site has 3 cation neighbours in A and 3 in B", "method": "Plane-wave PAW DFT at 0 K, with no applied field and no zero-point energy, in our DFT code, whose builds are named with the runs below. The main method is r²SCAN+rVV10, on whose forces the structures were relaxed. The periodic cell has 192 sites and two walls, and is 42 Å long. Its vectors are held at the clean cell's, midway through a step. The defect repeats every 7.1 Å along the wall, one to 51 Å², and every energy is for that area. One wall was put at 6 places, 2.6 Å apart. At each, the defect began on its own site, wherever the switching had carried that, and its diffusion wasn't searched. Deep in a domain the defect lies 12.3 Å or more from either wall. Each time DFT relaxed it, the learned potential PET-MAD then relaxed 11 shaken copies, and DFT tried the lowest other forms that it found, and those from the wall's other places, if any. PET-MAD also relaxed up to 27 starts each time with one nearby oxygen moved by about 1 Å. DFT tried up to three low forms from those, and any like forms from the other places, short of a hop, which lowered none of the structures. Switching carries one part of the defect along, and a wall that leaves it behind wasn't calculated. A wall's stated distance leaves out any slide or lean of under a fifth of a step. At its lowest place, the host's moves and any empty site count from a clean cell whose wall lies only about there, which can shift them by 0.1 Å or more. A climbing elastic band joins each place to the next. It began on the clean wall's path, and on another too where PET-MAD found a lower one from other orders of the moving rows. The values in r²SCAN, PBEsol, LDA and HSE06 are single points on the main method's structures, stretched to each one's own lattice, which tend to agree better than separate relaxations would. Our DFT code's energies are on a shifted 2×2×1 k-mesh, at a cutoff of 540 eV (510 in HSE06). Its search for lower electronic states was on for each of those points, which were closed shells, without spin.", "numerical_checks": "For 55 cases in AlN, GaN and ZnO, a cell of 1.5 or 2 times the area, with longer columns, changed 54 bindings by 0.012 eV on average (7% of their mean size, and 0.15 eV at most, though some under 0.04 eV rose by half or more), and one by 0.22 eV, or 46% (GaN's N vacancy with a charge of +3, which took another form in the wider cell). But the barrier through the defect, less the clean wall's, fell in 46 of the 47 that have one, on average by about 100% of its mean size, and in nine enough to change its sign. For three defects in PbTiO₃, at 2.25 times the area, those two changes were 27% and 87%. For six at HfO₂'s Pbca wall, at twice the area, they were 7% and 104%, and for a charged vacancy the second changed sign. At another of HfO₂'s (010) walls three bindings fell by 8 to 38%, most for a charged vacancy that had held the wall partway through a step. So barriers, and such bindings, hold only for the cell that is named. Other walls of fluorites, and the niobates, hadn't been compared so. In 16 cases VASP's bindings on the same structures differed by 4% on average. Three times as many shaken copies changed none of 15 defects in AlN, HfO₂ and PbTiO₃ by over 1 meV, but shakes can miss a lower form altogether. Only fluorites can have had such starts, and the method says if they did. ", "series": ["The 180° wall on (100), with the tetragonal pattern reversed and the polar layers in register, moving so that the threefold oxygens pass through the cations' plane, into the next tetrahedron along c, in Hf₀.₅Zr₀.₅O₂ (ordered, in planes that alternate along c), on its own relaxed lattice, with a defect at (0, 0, 0) and (0.25, −0.25, 0.25) of the non-polar parent's cell, in a supercell of 192 sites, changing the defect", "The 180° wall on (100), with the tetragonal pattern reversed and the polar layers in register, moving so that the threefold oxygens pass through the cations' plane, into the next tetrahedron along c, with Sr in place of a cation paired with a vacancy of O, neutral, at (0, 0, 0) and (0.25, −0.25, 0.25) of the non-polar parent's cell, in a supercell of 192 sites, changing the crystal"], "lab_check": "No measured wall energy, barrier or binding energy was found for HfO₂ or ZrO₂, so these values are unchecked. Of the first twelve 180° walls calculated in Hf₀.₅Zr₀.₅O₂, the main method's lowest is the one that is locally Pbca, which is the one that has been imaged (PMC8814215). That is a weak test, since earlier calculations agree. A preprint's line scans find more La at two of HfO₂'s walls than in the domains (arXiv:2603.15041), and our mark, set beforehand, was that La paired with a vacancy binds by over 0.05 eV at more than half of the walls. It does so at four of the six that were calculated, one of them by only 0.07 eV, and the other two give no binding, since the vacancy hops. That too is weak, as it tests only a sign, and our rule for telling a hop was settled after those runs.", "doubts": ["Some of these results are doubtful; see the notes after them."], "frame": "The wall lies in the xy plane, with the domain A above it and B below, and a step moves it upwards, so that B grows. From the non-polar parent, A's cations are shifted against its anions towards +x, and B's towards −x, and at a 90° wall both towards +z as well. A row is a line of atoms along x.", "meanings": "The binding energy is how far the lowest of the wall's places lies below the defect deep in the domain that it prefers. It's about zero or negative for a defect that repels the wall. It's counted from the named site, and another may be far lower even in a domain. The highest climb is the largest rise from any place to a later one as the wall passes, where steps beyond those calculated are taken to have the clean barrier.", "binding_energy_eV": {"r²SCAN+rVV10": 1.214, "r²SCAN": 1.287, "PBEsol": 1.156, "LDA": 1.128, "HSE06": 1.388}, "energy_deep_in_B_less_that_deep_in_A_eV": {"r²SCAN+rVV10": -0.008, "r²SCAN": -0.007, "PBEsol": -0.005, "LDA": -0.005, "HSE06": -0.004}, "clean_wall's_barrier_eV": {"r²SCAN+rVV10": 0.112, "r²SCAN": 0.105, "PBEsol": 0.116, "LDA": 0.138, "HSE06": 0.106}, "highest_climb_to_pass_the_defect_upwards_and_downwards_eV": {"r²SCAN+rVV10": [1.356, 1.36], "r²SCAN": [1.419, 1.419], "PBEsol": [1.287, 1.295], "LDA": [1.273, 1.292], "HSE06": [1.522, 1.515]}, "agreement": "The methods agree on the sign of the defect's binding energy to the wall, and span 19% of the largest value. The methods agree on the sign of the highest climb to pass the defect, in the harder direction, less the clean wall's barrier, and span 19% of the largest value.", "as_the_wall_passes": {"states": ["defect deep in A", "wall 7.2 Å below the pair's middle", "top of band 1", "wall 4.5 Å below the pair's middle", "top of band 2", "wall 0.7 Å above the pair's middle", "top of band 3", "wall 5.9 Å above the pair's middle", "defect deep in B"], "energies_eV": {"r²SCAN+rVV10": [0.0, 0.013, 0.139, 0.028, 0.08, -1.221, 0.134, 0.131, -0.008], "r²SCAN": [0.0, 0.012, 0.125, 0.025, 0.067, -1.294, 0.126, 0.125, -0.007], "PBEsol": [0.0, 0.012, 0.134, 0.03, 0.093, -1.161, 0.125, 0.126, -0.005], "LDA": [0.0, 0.012, 0.159, 0.035, 0.12, -1.133, 0.14, 0.136, -0.005], "HSE06": [0.0, 0.011, 0.123, 0.028, 0.079, -1.392, 0.125, 0.13, -0.004]}}, "in_r²SCAN+rVV10": {"clean_wall_energy_mJ_per_m2": 250, "single_domain": {"lattice_Å": {"a": 5.251, "b": 5.039, "c": 5.063}, "change_of_polarisation_as_the_wall_passes_by_Berry_phases_µC_per_cm2": 134.4}, "deep_in_A": {"Sr in place of Hf": {"distances_to_the_nearest_counter_ions_Å": [2.23, 2.27, 2.43, 2.44, 2.45, 2.47, 3.03, 3.25], "Bader_charge": 1.57}, "a vacancy of O": {"distances_of_the_nearest_counter_ions_from_the_empty_site_Å": [2.2, 2.24, 2.34, 3.31]}, "from_the_first_part_to_the_second_Å": [0.78, -0.9, 1.85], "furthest_move_of_a_host_atom": "O, by 0.47 Å"}, "deep_in_B": {"Sr in place of Hf": {"distances_to_the_nearest_counter_ions_Å": [2.23, 2.27, 2.43, 2.44, 2.45, 2.48, 3.03, 3.25], "Bader_charge": 1.57}, "a vacancy of O": {"distances_of_the_nearest_counter_ions_from_the_empty_site_Å": [2.2, 2.24, 2.34, 3.3]}, "from_the_first_part_to_the_second_Å": [-0.79, -0.9, 1.84], "furthest_move_of_a_host_atom": "O, by 0.48 Å"}, "at_the_lowest_of_the_wall's_places": {"Sr in place of Hf": {"distances_to_the_nearest_counter_ions_Å": [2.25, 2.29, 2.4, 2.41, 2.44, 2.52, 2.96, 3.08], "Bader_charge": 1.58}, "a vacancy of O": {"distances_of_the_nearest_counter_ions_from_the_empty_site_Å": [2.12, 2.2, 2.53, 3.08]}, "from_the_first_part_to_the_second_Å": [0.25, -0.81, 1.94], "furthest_move_of_a_host_atom": "O, by 0.54 Å"}}, "from_the_last_filled_level_to_the_first_empty_one_on_the_k-mesh_deep_in_A_deep_in_B_and_at_the_lowest_place_eV": {"r²SCAN+rVV10": [3.13, 3.27, 3.9], "HSE06": [4.24, 4.38, 5.02], "with_the_walls_and_no_defect": {"r²SCAN+rVV10": 4.36, "HSE06": 5.48}}, "structure_in_r²SCAN+rVV10": {"about": "The atoms within 3.9 Å of the first-named part of the defect at the lowest of the wall's places, in Å from it.", "atoms": ["Sr 0.000 0.000 0.000", "O -0.645 -2.026 -0.723", "O 1.361 1.108 -1.476", "O -1.367 1.378 1.408", "O -1.312 1.201 -1.631", "O 2.028 -1.018 0.888", "O 1.331 1.653 1.352", "O -2.823 -0.764 0.447", "O 1.807 -1.606 -1.913", "O -0.556 3.309 -0.614", "Zr -2.486 2.389 -0.258", "Zr 2.552 2.355 -0.298", "Zr 2.559 0.108 2.406", "Hf 0.069 2.397 -2.585", "O -0.615 -0.943 -3.373", "Zr -2.683 0.040 2.341", "Hf -0.060 2.391 2.688", "Zr -2.511 -2.684 -0.298", "Hf 0.010 -2.703 -2.517", "Zr 2.577 -2.650 -0.258", "O -1.717 -1.638 2.980", "Zr -2.482 0.069 -2.913", "Zr 2.529 0.046 -2.896", "O 1.205 -3.448 1.241"]}, "notes_on_the_results": {"doubts": ["At 2 of its places the flat wall was no minimum, and all or part of it moved with no barrier.", "Band 3 has a well on its way. Between its images the highest climbs, upwards and downwards, are 1.36 and 0.03 eV in r²SCAN+rVV10, while the other values count only its top and its ends."]}, "run_times": ["r²SCAN+rVV10 relaxation of the unit cell in our DFT code, with starts or steps proposed by the learned potential PET-MAD, and its Berry phases (12 atoms): 55 s on 8 vCPUs (AMD EPYC).", "r²SCAN+rVV10 relaxations and elastic bands of a clean wall in our DFT code, with starts or steps proposed by the learned potential PET-MAD and a rough term for long-range fields (96 atoms): 1,049 s on 16 vCPUs (AMD EPYC).", "r²SCAN+rVV10 single points in our DFT code, with a search for lower electronic states, 3 runs (96 to 192 atoms): 514 to 2,288 s each on 16 vCPUs (AMD EPYC, Intel Xeon, Intel Xeon 6975P-C).", "r²SCAN+rVV10 relaxations and elastic bands of the clean wall in the defect's cell, in our DFT code, with starts or steps proposed by the learned potential PET-MAD (192 atoms): 2,527 s on 32 vCPUs (AMD EPYC).", "r²SCAN+rVV10 relaxations of the defect with the wall at one place, in our DFT code, with starts or steps proposed by the learned potential PET-MAD, 8 runs (191 atoms): 429 to 1,165 s each on 16 vCPUs (AMD EPYC, Intel Xeon).", "r²SCAN+rVV10 relaxations in our DFT code, where the defect's forms at the wall's places differed, from each other's (191 atoms): 3,838 s on 16 vCPUs (AMD EPYC).", "a search by the learned potential PET-MAD for forms of the defect with one anion moved far, and r²SCAN+rVV10 relaxations in our DFT code of any low ones, 8 runs (191 atoms): 206 to 1,082 s each on 16 vCPUs (AMD EPYC, Intel Xeon).", "r²SCAN+rVV10 elastic bands of one step of the wall, in our DFT code, with starts or steps proposed by the learned potential PET-MAD, 3 runs (191 atoms): 1,983 to 7,505 s each on 16 vCPUs (Intel Xeon).", "r²SCAN relaxation of the unit cell in our DFT code, with starts or steps proposed by the learned potential PET-MAD, and its Berry phases (12 atoms): 61 s on 8 vCPUs (AMD EPYC).", "r²SCAN single points in our DFT code, with a search for lower electronic states, 2 runs (191 to 192 atoms): 1,567 to 2,769 s each on 16 vCPUs (AMD EPYC, AMD EPYC 9755).", "PBEsol relaxation of the unit cell in our DFT code, with starts or steps proposed by the learned potential PET-MAD, and its Berry phases (12 atoms): 62 s on 8 vCPUs (AMD EPYC).", "PBEsol single points in our DFT code, with a search for lower electronic states, 2 runs (191 to 192 atoms): 370 to 673 s each on 16 vCPUs (Intel Xeon).", "LDA relaxation of the unit cell in our DFT code, with starts or steps proposed by the learned potential PET-MAD, and its Berry phases (12 atoms): 55 s on 8 vCPUs (AMD EPYC).", "LDA single points in our DFT code, with a search for lower electronic states, 2 runs (191 to 192 atoms): 584 to 613 s each on 16 vCPUs (Intel Xeon).", "HSE06 relaxation of the unit cell in our DFT code, with starts or steps proposed by the learned potential PET-MAD (12 atoms): 60 s on 8 vCPUs (AMD EPYC).", "HSE06 single points in our DFT code, with a search for lower electronic states (192 atoms): 3,895 s on 32 vCPUs (AMD EPYC).", "HSE06 single points in our DFT code, with a search for lower electronic states (191 atoms): 212 s on one H100."]}